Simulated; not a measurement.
{"formula": "Cu2Ag3In4", "space_group": "C2/m", "property": "plasma frequency and Fermi velocity", "method": {"name": "r²SCAN", "program": "The DFT code and BoltzTraP2 26.3.1", "known_error": "In our tests on 28 metals, its plasma frequencies missed the measured ones by 13% in the median and were mostly too high, most of all in the magnets Fe and FeSn, at 1.7 and 2.6 times the measured."}, "notes": ["BoltzTraP2 interpolated the bands from 7454 irreducible k-points. The sums over the Fermi surface are at 300 K, without spin–orbit coupling. The plasma frequency is Drude's, unscreened. All electrons are taken to have one mean free path λ, which isn't calculated. Correlations that make electrons heavier are left out."], "values": {"plasma_frequency_eV": 6.42, "rms_fermi_velocity_1e5_m_per_s": 10.4, "resistivity_times_mean_free_path_1e-16_ohm_m2": 13.0, "lowest_plasma_frequency_eV": 5.45, "highest_plasma_frequency_eV": 7.06, "resistivity_times_mean_free_path_along_best_axis_1e-16_ohm_m2": 11.5, "resistivity_times_mean_free_path_along_worst_axis_1e-16_ohm_m2": 16.7}, "structure": {"cell": {"a": 13.464, "b": 4.361, "c": 6.835, "beta": 118.07}, "sites": [["Cu", "4i", 0.3767, 0, 0.9816], ["Ag", "2a", 0, 0, 0], ["Ag", "4i", 0.0991, 0, 0.7046], ["In", "4i", 0.2415, 0, 0.1918], ["In", "4i", 0.4258, 0, 0.6418]], "relaxed_in": "r²SCAN", "starting_structure": "a calculated one from the Alexandria database"}, "ground_state": {"method": "r²SCAN", "program": "dft", "energy_above_hull_meV_per_atom": 93, "magnetic_order": "none"}, "notes_on_the_results": {"notes": ["The plasma frequency is 7.06 eV along b, 6.64 at 3° from c and 5.45 at 3° from the normal to the bc plane, with a root mean square of 6.42. On their own k-mesh, these sums have 0.29 states per eV and atom at the Fermi level.", "The resistivity times λ is 11.5 × 10⁻¹⁶ Ω m² along b, 11.9 at 4° from c and 16.7 at 4° from the normal to the bc plane, with a harmonic mean of 13.0."]}, "run_times": {"this_property": ["r²SCAN single point with band energies, 16 runs (9 atoms, 270 k-points): from 10 s (bands at 320 k-points) to 57 s (bands at 886 k-points) on 16 vCPUs, summing to 6.5 min.", "BoltzTraP2, band interpolation and Boltzmann transport, 4 runs (9 atoms, 5 bands): from 15 s (338 irreducible k-points) to 40 s (2,659 irreducible k-points) on 4 vCPUs (Intel Xeon), summing to 87 s.", "BoltzTraP2, band interpolation and Boltzmann transport (9 atoms, 5 bands, 7,454 irreducible k-points): 3.2 min on 32 vCPUs (AMD EPYC).", "Together these used 3.5 vCPU-hours."]}}